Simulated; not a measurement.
{"formula": "Sr2H3Cl", "space_group": "P-3m1", "property": "effective masses", "method": {"name": "r²SCAN without spin–orbit coupling or phonons, as the bare bands' conductivity masses, averaged over each edge's carriers at 300 K", "program": "The DFT code and BoltzTraP2 26.3.1", "known_error": "In our tests against HSE06 with spin–orbit coupling, r²SCAN's mean masses were 8% off for the electrons of 12 semiconductors and 13% off for the holes of nine, which were mostly too light."}, "notes": ["A carrier's mass is the harmonic mean over directions.", "The distance to the next band is the least at one k-point, among the states within 0.1 eV of the edge.", "The remaining notes are on the crystal's structure and ground state.", "The gap in r²SCAN is typically 20 to 30% too narrow, by our tests."], "structure": {"cell": {"a": 4.123, "c": 6.909}, "sites": [["Sr", "2d", "1/3", "2/3", 0.2011], ["H", "1a", 0, 0, 0], ["H", "2d", "1/3", "2/3", 0.8406], ["Cl", "1b", 0, 0, 0.5]], "relaxed_in": "r²SCAN", "starting_structure": "a calculated one, made by putting other elements into a structure from the Materials Project or the Crystallography Open Database and relaxing it with the learned potential PET-OMat"}, "values": {"electron_mass_mₑ": 0.57, "electron_masses_by_direction_mₑ": {"in the ab plane": 0.67, "along c": 0.45}, "electron_density_of_states_mass_mₑ": 1.3, "effective_density_of_conduction_states_at_300_K_per_cm3": 3.7e+19, "conduction_bottom_at": "L", "distance_to_the_next_conduction_band_eV": 0.63, "hole_mass_mₑ": 0.4, "hole_masses_by_direction_mₑ": {"in the ab plane": 0.27, "along c": 3.8}, "hole_density_of_states_mass_mₑ": 0.59, "effective_density_of_valence_states_at_300_K_per_cm3": 1.1e+19, "valence_top_at": "A", "distance_to_the_next_valence_band_eV": 2.82}, "ground_state": {"method": "r²SCAN", "program": "dft", "energy_above_hull_meV_per_atom": 17, "magnetic_order": "none"}, "run_times": {"this_property": ["r²SCAN single point with band energies, 5 runs (6 atoms, 144 k-points): from 6 s (bands at 72 k-points) to 10 s (bands at 320 k-points) on 4 vCPUs (Intel Xeon), summing to 41 s.", "BoltzTraP2, band interpolation and Boltzmann transport (6 atoms, 2 bands, 510 irreducible k-points): 10 s on 4 vCPUs (AMD EPYC).", "Together these used 3.4 vCPU-minutes."]}}